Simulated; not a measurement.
{"formula": "Ag2WO4", "space_group": "Pnnm", "property": "the electronic and static permittivities, Born charges and optical vibrations at Γ", "method": {"name": "the dielectric response, starting from the crystal as relaxed in PBE+U (U = 6.2 eV on W)", "program": "our DFT code", "run_in": "PBE+U", "as_run": ["Our DFT code calculated the response to a field and the vibrations at Γ by perturbation theory in PBE+U, for the relaxed crystal."], "by_quantity": ["birefringence: PBE+U, of the electrons alone, at long wavelengths; in size", "refractive index: PBE+U, of the electrons alone, at long wavelengths"], "in_general": "Perturbation theory gives the electronic permittivity and, except in most magnets, the Born charges. Where it can't take the ground state's functional, another stands in. Harmonic vibrations give the ions' part. Against measurements, r²SCAN's electronic permittivity was typically 5% off (HSE06's 2%), at worst 31% high or 66% low, and the top frequency 3%. Across 120 crystals, r²SCAN's static permittivity was typically 4% off below 20, and 21% above. Our DFT code gives the electrons' response and force constants. A repeat uses VASP. Our own scripts take slopes where runs give only forces or Berry phases, impose symmetry and sum rules, find the modes, and apply Gonze and Lee's formulas."}, "notes": ["Our DFT code calculated the response to a field and the vibrations at Γ by perturbation theory in PBE+U, for the relaxed crystal."], "caution": "Some of these results are doubtful; see the notes after them.", "structure": {"cell": {"a": 6.2, "b": 10.228, "c": 12.713}, "sites": [["Ag", "2a", 0, 0, 0], ["Ag", "2c", 0, 0.5, 0], ["Ag", "4e", 0, 0, 0.2799], ["Ag", "8h", 0.0142, 0.2452, 0.1419], ["W", "4f", 0, 0.5, 0.3601], ["W", "4g", 0.4826, 0.7248, 0], ["O", "4g", 0.2991, 0.391, 0], ["O", "4g", 0.3394, 0.9165, 0], ["O", "8h", 0.1617, 0.6555, 0.393], ["O", "8h", 0.1871, 0.1742, 0.391], ["O", "8h", 0.1891, 0.4267, 0.2713]], "relaxed_in": "PBE+U (U = 6.2 eV on W)", "starting_structure": "a calculated one from the Materials Project"}, "values": {"electronic_permittivity": 5.47, "static_permittivity": null, "refractive_index": 2.338, "birefringence": 0.258, "lowest_optical_vibration_at_Γ_in_cm⁻¹": 11, "highest_vibration_at_Γ_without_the_longitudinal_shift_in_cm⁻¹": 860, "highest_vibration_at_Γ_with_the_longitudinal_shift_in_cm⁻¹": 861}, "notes_on_the_results": {"notes": ["Electronic permittivity ε∞, with the ions held: 6.22 along a, 5.18 along b and 5.00 along c, with a mean of 5.47. Well below the gap and above the vibrations, the mean gives a refractive index of 2.338, and the birefringence is 0.258.", "Born charges in e, as means over directions, with their range over an element's sites: Ag +1.33 to +1.44, W +5.73 to +5.74, O −2.35 to −2.01.", "The static permittivity is too unsure to count as a result. A polar vibration, at 11 cm⁻¹, is too near zero to tell whether the crystal would distort, since for such a vibration a real frequency under 20 cm⁻¹ can't be told from an imaginary one. As calculated, the static permittivity would be 12.6 along a, 33.6 along b and 26.6 along c, with a mean of 24.3. The polar vibrations' mean frequency, weighted by what each adds and taken over inverse squares, is only roughly 25 cm⁻¹.", "Optical vibrations at Γ, without the longitudinal shift, run from 11 to 860 cm⁻¹, and number 165. The lowest one's kinetic energy is 77% Ag and 14% W, and the highest one's 96% O. With the field that a long polar wave brings, the highest frequency in any direction is 861 cm⁻¹."], "on_the_method": {"caveats": ["The static permittivity is too unsure to count as a result. A polar vibration, at 11 cm⁻¹, is too near zero to tell whether the crystal would distort, since for such a vibration a real frequency under 20 cm⁻¹ can't be told from an imaginary one."]}}, "run_times": {"this_calculation": ["Our DFT code, PBE+U DFPT Γ-point phonons, permittivity and Born charges with their ground state (56 atoms, 24 k-points, 96-point k-mesh for the field's response in a reduced basis): 1.9 h on 32 vCPUs (Intel Xeon)."]}}